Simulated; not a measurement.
{"formula": "Ca6Pd2Al", "space_group": "Immm", "property": "orbital make-up of the electronic states", "method": {"name": "r²SCAN, with Löwdin's projections of the states", "program": "our DFT code", "known_error": "In our tests on 61 crystals, our DFT code and VASP agreed within 0.05 eV on a centre and 1 point on a share nine times in ten, but another choice of orbitals often changes a share by 10 to 60% of itself, and typically moves a centre by 0.1 eV, or by 0.3 for an early metal's d and 0.7 for a metal's p."}, "notes": ["Our DFT code projects the states on free atoms' orbitals, made orthogonal by Löwdin's method, and our own script averages over energy, so counts and shares are approximate.", "A shell's centre is the mean energy of the middle 80% of its filled states, over all its element's atoms, and its marks are the means around their 10% and 90% points. Its count includes its share of the bonds, so a formally empty shell has one too.", "Energies are from the Fermi level, and states are counted down to −12 eV, or −17 for Al 3p. A shell may have gaps between its marks, so its centre is a mean and needn't be a level. Weight in a distant band can pull a mark far out, and the centre too.", "Densities of states are of both spins, and are converged to about 5%, except beside narrow peaks and in dips. Those at the Fermi level are averaged over about 0.1 eV, so beside a steep edge they take in its tail.", "The rest of the states lies in shells that aren't named, such as most elements' outer s, or in no orbital, as between the atoms. Most metals' empty p shells aren't projected on, so their neighbours' counts and shares take in part of that weight.", "The empty d shell of Ca is projected on for the shares, and not for the counts.", "The d shell of Ca is wide enough to take in part of the neighbours' states, so its weight at the Fermi level can be too high."], "caution": "The crystal's structure or ground state is in some doubt; see the notes after the results.", "structure": {"cell": {"a": 9.699, "b": 9.711, "c": 11.111}, "sites": [["Ca", "8l", 0, 0.1809, 0.158], ["Ca", "8m", 0.3095, 0, 0.247], ["Ca", "8n", 0.3216, 0.2936, 0], ["Pd", "4e", 0.2228, 0, 0], ["Pd", "4i", 0, 0, 0.3689], ["Al", "2b", 0, 0.5, 0.5], ["Al", "2d", 0.5, 0, 0.5]], "relaxed_in": "r²SCAN", "starting_structure": "a calculated one from the Alexandria database"}, "values": {"filled_shells": {"Pd 4d": {"electrons_per_atom": 9.7, "centre_eV": -3.05, "lower_mark_eV": -3.4, "upper_mark_eV": -2.5}, "Al 3p": {"electrons_per_atom": 3.3, "centre_eV": -1.29, "lower_mark_eV": -3.3, "upper_mark_eV": -0.2}}, "states_at_the_fermi_level_per_eV_per_atom": 0.56, "mean_states_per_eV_per_atom_in_ranges_from_the_fermi_level": {"−1.5 to 0 eV": 0.53, "−0.3 to 0 eV": 0.67, "0 to 0.3 eV": 0.51, "0 to 1.5 eV": 0.79}, "shares_at_the_fermi_level_percent": {"Ca 3d": 52, "Al 3p": 15, "Pd 4d": 4, "the rest": 29}, "states_at_the_fermi_level_per_eV_per_atom_of_its_element": {"Ca 3d": 0.44, "Pd 4d": 0.091, "Al 3p": 0.76}}, "ground_state": {"method": "r²SCAN", "program": "our DFT code", "energy_above_hull_meV_per_atom": 31, "magnetic_order": "ferromagnetic"}, "notes_on_the_results": {"notes": ["Within 1.5 eV of the Fermi level the density of states, per eV and atom and averaged over about 0.1 eV, is highest (1.23) at +1.30 eV. Within 1.5 eV of the Fermi level it is lowest (0.44) at −0.85 eV.", "The remaining notes are on the crystal's structure and ground state.", "DFT often gives a metal weak moments that the real one lacks, so this one's may not be real."]}, "run_times": {"this_property": ["Our DFT code, r²SCAN single point with density of states, 4 runs (18 atoms, 5×5×5 k-mesh, 10×10×10 k-mesh for the density of states, spin-polarised): 3.5 to 4.5 min each on 16 vCPUs (Intel Xeon), summing to 16 min.", "Of these, the runs added for the analysis of the shells (methods run: r²SCAN) used 2.0 vCPU-hours.", "Of these, the runs added for the analysis of the Fermi level (methods run: r²SCAN) used 2.3 vCPU-hours.", "A calculation may also rest on runs that weren't added for it."]}}